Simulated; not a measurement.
{"formula": "Sr2PbO4", "space_group": "Pbam", "property": "quasiparticle band gap", "method": {"name": "G₀W₀ from r²SCAN, without phonons or spin–orbit coupling, but for the values that name the coupling", "program": "dft", "known_error": "In our tests on nine simple compounds of Tl, Pb or Bi, G₀W₀ from r²SCAN was 0.3 eV too wide on average with spin–orbit coupling."}, "notes": ["For the gap with spin–orbit coupling, each band edge is moved as the coupling moves it in r²SCAN.", "Excitons absorb light below this gap: by some tens of meV in a covalent semiconductor, by up to several tenths of an eV in an oxide, and by 1 to 4 eV where molecular ions or separate groups, such as NO₂⁻ or VO₄³⁻, hold them.", "The DFT code gives the quasiparticle levels, and our own scripts extrapolate them in plane waves and k-points and interpolate them onto a denser mesh of k-points.", "Coordinates of k are in the reciprocal axes of the conventional cell."], "caution": "The crystal's structure or ground state is in some doubt; see the notes after the results.", "structure": {"cell": {"a": 6.168, "b": 10.132, "c": 3.512}, "sites": [["Sr", "4g", 0.0742, 0.3191, 0], ["Pb", "2b", 0, 0, 0.5], ["O", "4g", 0.2247, 0.0508, 0], ["O", "4h", 0.1329, 0.8072, 0.5]], "relaxed_in": "r²SCAN", "starting_structure": "a measured one from the Crystallography Open Database"}, "values": {"band_gap_eV": 2.97, "gap_type": "indirect", "valence_top_at": "zone-boundary point k = (0, 0, 0.5)", "conduction_bottom_at": "Γ", "least_direct_gap_eV": 3.07, "least_direct_gap_at": "Γ", "numerical_error_eV": 0.06, "quasiparticle_weight_at_valence_top": 0.74, "quasiparticle_weight_at_conduction_bottom": 0.8, "gap_between_the_same_states_in_r²SCAN_eV": 1.87, "gap_between_the_same_states_with_bare_exchange_eV": 8.9, "band_gap_with_spin_orbit_eV": 2.98, "least_direct_gap_with_spin_orbit_eV": 3.08}, "measured": ["Measured: band gap 1.75 eV (orthorhombic Pbam, powder, 300 K, UV-Vis diffuse reflectance).", "Measured: optical gap 1.75 eV (roughly, at room temperature, by diffuse reflectance, on a powder)."], "ground_state": {"method": "r²SCAN", "program": "dft", "energy_above_hull_meV_per_atom": 0, "band_gap_eV": 1.87, "band_gap_with_spin_orbit_eV": 1.88, "magnetic_order": "none"}, "notes_on_the_results": {"notes": ["On 32 k-points, with the screening and the empty bands cut off at 100 eV, G₀W₀'s gap is an unconverged 2.74 eV. Extrapolating the mesh, from 16 and 32 points, changes that by +0.01 eV. Extrapolating the basis, by runs with harder PAW files and cutoffs of up to 260 eV on a coarser mesh, and by a remainder that is fitted to higher cutoffs in small cells, changes it by +0.22 eV. The numerical error is about ±0.06 eV, mostly from the basis.", "Spin–orbit coupling changes r²SCAN's gap by under 0.02 eV.", "The remaining notes are on the crystal's structure and ground state.", "Learned potentials relaxed some other structures of this formula and put them higher, and DFT didn't calculate them, so one may still be lower."]}, "run_times": {"this_property": ["G₀W₀@r²SCAN quasiparticle energies with their ground state, 5 runs (14 atoms): from 21 s (4 k-points, 556 bands, 100 eV screening cutoff) to 1.8 min (32 k-points, 556 bands, 100 eV screening cutoff) on 4 vCPUs (AMD EPYC), summing to 4.9 min.", "G₀W₀@r²SCAN quasiparticle energies with their ground state (14 atoms, 4 k-points, 2,156 bands, 260 eV screening cutoff): 36 s on 16 vCPUs (Intel Xeon).", "r²SCAN single point with band energies (14 atoms, 48 k-points, bands at 6 k-points): 11 s on 4 vCPUs (Intel Xeon Platinum 8488C).", "r²SCAN+SOC single point with band energies (14 atoms, 48 k-points, with a search for the band edges over many further k-points): 29 s on 4 vCPUs (Intel Xeon Platinum 8488C).", "Together these used 32 vCPU-minutes."]}}